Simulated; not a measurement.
{"material": "amorphous AlGaO₃ on monolayer MoTe₂", "family": "amorphous insulators on monolayer channels", "design": {"channel": "MoTe2", "host": "Al", "guest": "Ga", "share": 0.5, "nitrogen": 0}, "what": "one periodic stack of amorphous AlGaO₃ and monolayer MoTe₂, with two interfaces", "formula": "Al34Ga34Mo12H8O106Te24", "method": "A stack is periodic, with one perfect trigonal prismatic sheet of 12 formula units between the two faces of a film of the insulator. The film was melted and quenched alone by the learned potential PET-MAD, with every mass set to 25 u, and four hydrogens on each face, which extra anions balance (two H₂O in an oxide). Restraints kept it within 21 Å, the anions apart, and each hydrogen on an anion near its face. That potential, with D3's dispersion, laid the sheet on the film and set the stack's height. Then r²SCAN+rVV10 relaxed its atoms for up to about eight steps at Γ, and r²SCAN at one other k-point lined up the sheet and the film's middle by the potentials at their atoms. The insulator's edges are medians over 6 cells of the glass alone, which PET-MAD quenched and r²SCAN relaxed. They are from PBE0 with 1/ε∞ of exact exchange, in one snapshot of PET-MAD's zero-point and 300 K vibrations. The sheet is cut from the 2H crystal, as r²SCAN+rVV10 relaxes that. Its edges are the free sheet's in HSE06, each moved as spin–orbit coupling moves r²SCAN's. The code is our DFT code, but for the crystal, the spin–orbit shifts and the glass's ε∞, which are VASP's.", "check_against_measurements": {"summary": "This method failed its check, against 20 barriers for holes by photoemission on MoS₂ and WS₂ of one or more layers. A change of insulator was 1.31 eV off (root mean square), where 0.5 was allowed and predicting no change gives 1.28. The values were 1.0 eV off, and the worst, one each of TiO₂ and ZnO, 2.5 eV. Three changes of channel on silica were 0.95 eV off, against 0.57. Six conduction edges by internal photoemission were from 0.4 eV too low to 1.4 eV too high. These figures are from before hydrogen was tethered to the anions in the melt. The channel's gap, which the barrier for electrons subtracts, is unchecked, as are the density, the permittivity and the bonds.", "properties": {}}, "caveats": ["The barriers rest on the dipoles of the film's faces, which the potential and the assumed amount of hydrogen set, and the standard errors leave that out. The potential feels no long-range field, and nothing keeps a film unpolarised. So a stack's barriers are for the film's middle, between faces whose own can differ by 2 eV. An insulator that is grown on a sheet may meet it quite differently, and its screening of the sheet's gap isn't included.", "A stack has a gap if r²SCAN gives it over 0.3 eV at its one k-point. The others are averaged in, and the mean is unsound if they are the majority.", "By our own rule, a cell is partly crystallised if its cations' strongest Bragg peak is over half a perfect crystal's. Glassy ones have 0.15 to 0.4 of it, and some lie between.", "The hybrid's gaps of these glasses can miss those of real films by about 2 eV either way. Silica's is 9.9 eV against a measured 8.9 (Afanas'ev and Stesmans, 2000).", "The quick quench leaves defects in some films, such as molecules of water, or silicon with under four anions."], "this_stack": {"electron_barrier_ev": 0.482, "hole_barrier_ev": 3.971, "r2scan_gap_at_one_k_point_ev": 1.517}, "mean_of_all_stacks": {"electron_barrier_ev": 0.5, "hole_barrier_ev": 3.954, "percent_with_a_gap": 100.0}, "partly_crystallised": false, "strongest_bragg_peak_of_the_cations": 0.189, "closest_pair_across_without_hydrogen": {"atoms": "Te–O", "angstrom": 2.95}, "hydrogens_on_no_anion": 0, "oxygens_with_two_or_more_hydrogens": 0, "quench_ps": 15.0, "structure_from_learned_potential": {"lattice_angstrom": [[12.271, 0.0, 0.0], [-6.135, 10.627, 0.0], [0.0, 0.0, 25.868]], "sites_fractional": [["Mo", 0.1644, 0.6526, 0.0683], ["Te", 0.829, 0.318, 0.998], ["Te", 0.8313, 0.3168, 0.1369], ["Mo", 0.3308, 0.9833, 0.07], ["Te", 0.996, 0.6525, 0.0007], ["Te", 0.9959, 0.6481, 0.1392], ["Mo", 0.1644, 0.1502, 0.0687], ["Te", 0.8288, 0.815, 0.9996], ["Te", 0.8253, 0.8169, 0.1389], ["Mo", 0.3306, 0.4849, 0.0667], ["Te", 0.9967, 0.1488, 0.9984], ["Te", 0.9949, 0.1485, 0.1351], ["Mo", 0.4959, 0.8178, 0.068], ["Te", 0.1639, 0.4862, 0.9975], ["Te", 0.1656, 0.4856, 0.1356], ["Mo", 0.4963, 0.3172, 0.0686], ["Te", 0.1605, 0.9777, 0.0026], ["Te", 0.1633, 0.9843, 0.1393], ["Mo", 0.6616, 0.6505, 0.0687], ["Te", 0.3299, 0.3156, 0.9982], ["Te", 0.3298, 0.3193, 0.1375], ["Mo", 0.8265, 0.9815, 0.0675], ["Te", 0.4973, 0.6519, 0.9977], ["Te", 0.4943, 0.6507, 0.1375], ["Mo", 0.6627, 0.1505, 0.068], ["Te", 0.3295, 0.8184, 0.9986], ["Te", 0.3303, 0.8165, 0.1386], ["Mo", 0.8292, 0.4838, 0.0686], ["Te", 0.4947, 0.1493, 0.9992], ["Te", 0.498, 0.1517, 0.1386], ["Mo", 0.9932, 0.8153, 0.0714], ["Te", 0.6631, 0.4841, 0.9989], ["Te", 0.6625, 0.4846, 0.1382], ["Mo", 0.9973, 0.3185, 0.0668], ["Te", 0.6618, 0.9839, 0.9979], ["Te", 0.6618, 0.9836, 0.1376], ["O", 0.646, 0.0869, 0.5624], ["O", 0.0146, 0.5406, 0.5799], ["O", 0.9999, 0.7377, 0.4545], ["O", 0.2297, 0.2378, 0.5151], ["O", 0.9174, 0.2946, 0.4287], ["O", 0.6144, 0.397, 0.4411], ["O", 0.6414, 0.8523, 0.4277], ["O", 0.6242, 0.123, 0.6668], ["O", 0.5551, 0.4198, 0.7932], ["O", 0.2226, 0.5697, 0.3031], ["Ga", 0.5671, 0.7819, 0.2754], ["O", 0.7116, 0.2427, 0.4805], ["O", 0.6075, 0.1162, 0.8638], ["Al", 0.598, 0.5116, 0.4792], ["Ga", 0.7919, 0.2414, 0.6827], ["O", 0.6284, 0.883, 0.7246], ["O", 0.1159, 0.9822, 0.3766], ["O", 0.9677, 0.5823, 0.7017], ["Al", 0.2346, 0.4839, 0.6675], ["Al", 0.9461, 0.0831, 0.6579], ["O", 0.9559, 0.2812, 0.5452], ["O", 0.3161, 0.9509, 0.8262], ["O", 0.7921, 0.3239, 0.7426], ["O", 0.4577, 0.8284, 0.253], ["Al", 0.7878, 0.013, 0.7453], ["Ga", 0.8514, 0.2292, 0.4939], ["O", 0.5543, 0.6354, 0.7502], ["O", 0.325, 0.2839, 0.7768], ["Al", 0.4707, 0.2537, 0.4473], ["O", 0.232, 0.6953, 0.8715], ["Ga", 0.1222, 0.1025, 0.5557], ["O", 0.7235, 0.5954, 0.7069], ["Al", 0.4167, 0.3617, 0.8327], ["Al", 0.1086, 0.5859, 0.3352], ["Ga", 0.2104, 0.941, 0.7626], ["O", 0.1151, 0.5366, 0.399], ["O", 0.1395, 0.6341, 0.4851], ["O", 0.7055, 0.3575, 0.353], ["O", 0.8095, 0.058, 0.4894], ["Al", 0.6589, 0.2173, 0.3118], ["O", 0.1292, 0.7939, 0.5486], ["Al", 0.8888, 0.4739, 0.7742], ["Ga", 0.8153, 0.4834, 0.304], ["O", 0.1343, 0.9759, 0.5963], ["O", 0.8309, 0.5805, 0.7855], ["O", 0.9084, 0.37, 0.6442], ["O", 0.8082, 0.367, 0.8321], ["Ga", 0.8661, 0.7595, 0.4692], ["O", 0.1132, 0.0035, 0.7929], ["Al", 0.354, 0.3432, 0.6403], ["Al", 0.0241, 0.6099, 0.4295], ["O", 0.723, 0.6313, 0.4388], ["Al", 0.3983, 0.3816, 0.3662], ["Al", 0.3742, 0.7314, 0.6189], ["O", 0.5278, 0.2853, 0.696], ["O", 0.7482, 0.4445, 0.6232], ["O", 0.3265, 0.6511, 0.7804], ["Al", 0.7446, 0.0696, 0.3407], ["O", 0.653, 0.7306, 0.6328], ["O", 0.2937, 0.429, 0.393], ["O", 0.7354, 0.0925, 0.7898], ["Ga", 0.2408, 0.5834, 0.4484], ["O", 0.8773, 0.7962, 0.5428], ["O", 0.4182, 0.0258, 0.5598], ["O", 0.649, 0.9122, 0.3261], ["O", 0.3901, 0.4478, 0.8768], ["O", 0.9274, 0.8618, 0.8771], ["Al", 0.1874, 0.2692, 0.7456], ["Al", 0.5313, 0.8108, 0.4809], ["O", 0.0753, 0.699, 0.3613], ["Ga", 0.6764, 0.8841, 0.6564], ["Al", 0.0025, 0.3903, 0.5913], ["O", 0.2182, 0.4435, 0.4855], ["O", 0.8591, 0.9388, 0.6951], ["O", 0.412, 0.6988, 0.4392], ["O", 0.5588, 0.4748, 0.3565], ["O", 0.7086, 0.3505, 0.2596], ["Ga", 0.7023, 0.7239, 0.565], ["Ga", 0.5388, 0.6147, 0.6787], ["O", 0.16, 0.4404, 0.6072], ["O", 0.3675, 0.4301, 0.583], ["O", 0.8613, 0.496, 0.4176], ["O", 0.9038, 0.914, 0.4402], ["O", 0.7956, 0.9943, 0.6114], ["O", 0.9631, 0.479, 0.3015], ["Al", 0.0834, 0.9321, 0.854], ["O", 0.5154, 0.6724, 0.3375], ["Al", 0.6737, 0.5801, 0.7759], ["O", 0.2266, 0.72, 0.6325], ["Al", 0.8013, 0.8623, 0.8448], ["Al", 0.9941, 0.2273, 0.396], ["O", 0.493, 0.8605, 0.8142], ["O", 0.3518, 0.2573, 0.4103], ["O", 0.6498, 0.6989, 0.2554], ["Al", 0.9887, 0.9714, 0.7444], ["Al", 0.1588, 0.6655, 0.5555], ["Ga", 0.7687, 0.3079, 0.4137], ["Ga", 0.6384, 0.987, 0.8455], ["O", 0.2733, 0.9157, 0.3084], ["O", 0.9386, 0.6963, 0.6284], ["Ga", 0.3944, 0.3187, 0.5409], ["O", 0.3407, 0.2125, 0.6076], ["O", 0.4115, 0.2193, 0.8611], ["Ga", 0.7247, 0.9957, 0.5509], ["Ga", 0.1502, 0.6783, 0.6977], ["O", 0.1546, 0.5293, 0.7088], ["Ga", 0.3145, 0.7922, 0.815], ["O", 0.6331, 0.8193, 0.5323], ["O", 0.12, 0.9994, 0.4917], ["Ga", 0.9552, 0.3238, 0.2861], ["Ga", 0.0697, 0.6391, 0.8601], ["Al", 0.9089, 0.5254, 0.6321], ["Al", 0.7983, 0.9684, 0.4343], ["Al", 0.7085, 0.2226, 0.8001], ["Al", 0.718, 0.5048, 0.3931], ["Ga", 0.5006, 0.7477, 0.768], ["O", 0.4786, 0.1173, 0.4393], ["Ga", 0.6418, 0.4393, 0.6682], ["O", 0.3192, 0.3649, 0.3044], ["O", 0.7069, 0.9068, 0.8767], ["O", 0.2571, 0.3585, 0.6861], ["O", 0.8581, 0.1398, 0.697], ["O", 0.3885, 0.9976, 0.6525], ["O", 0.0539, 0.3061, 0.337], ["Ga", 0.3094, 0.0457, 0.6039], ["O", 0.795, 0.1901, 0.2913], ["Al", 0.2598, 0.3291, 0.4539], ["Ga", 0.1645, 0.8704, 0.3668], ["O", 0.5502, 0.1862, 0.7796], ["O", 0.098, 0.1913, 0.4286], ["O", 0.0177, 0.8486, 0.7229], ["O", 0.389, 0.6202, 0.6593], ["Al", 0.5253, 0.7914, 0.3778], ["O", 0.4803, 0.2461, 0.5156], ["Al", 0.4545, 0.2622, 0.7566], ["O", 0.1557, 0.3664, 0.7832], ["O", 0.7353, 0.6977, 0.8267], ["O", 0.3413, 0.0933, 0.7366], ["O", 0.4308, 0.4304, 0.4803], ["O", 0.3145, 0.6598, 0.556], ["Ga", 0.4581, 0.0979, 0.8397], ["Ga", 0.4868, 0.1141, 0.702], ["O", 0.063, 0.783, 0.8359], ["O", 0.0697, 0.1277, 0.7165], ["O", 0.2281, 0.8005, 0.7479], ["O", 0.5202, 0.0985, 0.2877], ["O", 0.6368, 0.5693, 0.5408], ["O", 0.0467, 0.1419, 0.6049], ["Ga", 0.2716, 0.485, 0.5515], ["Ga", 0.1496, 0.8654, 0.4841], ["Al", 0.5243, 0.0202, 0.6115], ["O", 0.1907, 0.0597, 0.8928], ["O", 0.5187, 0.8718, 0.6234], ["O", 0.5034, 0.4588, 0.6612], ["O", 0.438, 0.8729, 0.3671], ["Ga", 0.6323, 0.617, 0.3159], ["O", 0.9116, 0.5781, 0.8882], ["O", 0.047, 0.5365, 0.7992], ["O", 0.8631, 0.0747, 0.3813], ["Al", 0.0127, 0.815, 0.5826], ["O", 0.0452, 0.3392, 0.2296], ["Ga", 0.4253, 0.9544, 0.4245], ["Ga", 0.549, 0.119, 0.5094], ["O", 0.8666, 0.9604, 0.7899], ["O", 0.5045, 0.938, 0.482], ["Ga", 0.2223, 0.4374, 0.3309], ["Ga", 0.8806, 0.6842, 0.8475], ["Ga", 0.901, 0.6961, 0.7004], ["O", 0.6786, 0.1482, 0.3739], ["Al", 0.0713, 0.0318, 0.4304], ["Al", 0.1725, 0.512, 0.7766], ["O", 0.2523, 0.8805, 0.4301], ["O", 0.7837, 0.6022, 0.3313], ["Ga", 0.4408, 0.9319, 0.2984], ["H", 0.3432, 0.3656, 0.269], ["H", 0.7317, 0.3412, 0.2248], ["H", 0.027, 0.2568, 0.2183], ["H", 0.2886, 0.9967, 0.2962], ["H", 0.8197, 0.4131, 0.8642], ["H", 0.3223, 0.161, 0.8747], ["H", 0.1523, 0.101, 0.9104], ["H", 0.3371, 0.4815, 0.8681]]}, "structure_after_r2scan": {"lattice_angstrom": [[12.271, 0.0, 0.0], [-6.135, 10.627, 0.0], [0.0, 0.0, 25.868]], "sites_fractional": [["Mo", 0.158, 0.6422, 0.0698], ["Te", 0.822, 0.3053, 0.9998], ["Te", 0.8248, 0.305, 0.1389], ["Mo", 0.3243, 0.97, 0.0717], ["Te", 0.9889, 0.6398, 0.0019], ["Te", 0.9887, 0.6361, 0.1407], ["Mo", 0.157, 0.1378, 0.0705], ["Te", 0.8206, 0.8023, 0.0006], ["Te", 0.8185, 0.8043, 0.1413], ["Mo", 0.3232, 0.4714, 0.0688], ["Te", 0.9892, 0.1364, 0.0004], ["Te", 0.9874, 0.1362, 0.1372], ["Mo", 0.4867, 0.8046, 0.0706], ["Te", 0.157, 0.4743, 0.9995], ["Te", 0.1585, 0.4751, 0.1375], ["Mo", 0.4878, 0.3038, 0.0703], ["Te", 0.1532, 0.9645, 0.0045], ["Te", 0.1555, 0.9704, 0.1407], ["Mo", 0.6548, 0.6393, 0.0706], ["Te", 0.3222, 0.3029, 0.0001], ["Te", 0.3223, 0.3059, 0.1398], ["Mo", 0.82, 0.9684, 0.0695], ["Te", 0.4896, 0.6401, 0.0001], ["Te", 0.4866, 0.6373, 0.1397], ["Mo", 0.6563, 0.1391, 0.0703], ["Te", 0.3237, 0.8071, 0.9999], ["Te", 0.3219, 0.8039, 0.1414], ["Mo", 0.8226, 0.4709, 0.0702], ["Te", 0.488, 0.1369, 0.001], ["Te", 0.4904, 0.139, 0.1405], ["Mo", 0.9838, 0.8016, 0.0725], ["Te", 0.6553, 0.4717, 0.0009], ["Te", 0.6552, 0.4722, 0.1393], ["Mo", 0.9901, 0.3064, 0.0689], ["Te", 0.6536, 0.9713, 0.0007], ["Te", 0.6551, 0.9709, 0.1397], ["O", 0.6477, 0.091, 0.5628], ["O", 0.0167, 0.544, 0.5797], ["O", 0.0014, 0.7393, 0.4543], ["O", 0.2324, 0.2389, 0.514], ["O", 0.9178, 0.2953, 0.4297], ["O", 0.6156, 0.3982, 0.4401], ["O", 0.6416, 0.8531, 0.4277], ["O", 0.6256, 0.1286, 0.6671], ["O", 0.5559, 0.4242, 0.7918], ["O", 0.2242, 0.5704, 0.3036], ["Ga", 0.5672, 0.7815, 0.2748], ["O", 0.7115, 0.2441, 0.4806], ["O", 0.6091, 0.1221, 0.8626], ["Al", 0.6001, 0.5131, 0.4781], ["Ga", 0.7935, 0.2459, 0.6827], ["O", 0.6321, 0.8876, 0.7241], ["O", 0.1149, 0.9806, 0.3774], ["O", 0.9705, 0.5853, 0.7005], ["Al", 0.2372, 0.488, 0.667], ["Al", 0.9494, 0.088, 0.6574], ["O", 0.9592, 0.2857, 0.5443], ["O", 0.32, 0.9559, 0.8252], ["O", 0.7928, 0.3284, 0.7424], ["O", 0.4563, 0.8268, 0.2539], ["Al", 0.7892, 0.0197, 0.7455], ["Ga", 0.85, 0.2293, 0.4947], ["O", 0.5552, 0.6394, 0.7488], ["O", 0.3256, 0.29, 0.7762], ["Al", 0.4726, 0.2548, 0.4466], ["O", 0.2341, 0.7002, 0.8699], ["Ga", 0.1258, 0.1055, 0.5557], ["O", 0.7216, 0.5973, 0.7055], ["Al", 0.4184, 0.3689, 0.8322], ["Al", 0.1087, 0.5852, 0.3349], ["Ga", 0.2124, 0.9447, 0.7637], ["O", 0.1146, 0.537, 0.3991], ["O", 0.1412, 0.6362, 0.4851], ["O", 0.7098, 0.3593, 0.3527], ["O", 0.8075, 0.0582, 0.4899], ["Al", 0.6609, 0.2186, 0.3116], ["O", 0.1294, 0.7956, 0.5483], ["Al", 0.8902, 0.4778, 0.7743], ["Ga", 0.8168, 0.4833, 0.3025], ["O", 0.1351, 0.9776, 0.5964], ["O", 0.8355, 0.5882, 0.7823], ["O", 0.9108, 0.373, 0.644], ["O", 0.8073, 0.3726, 0.8316], ["Ga", 0.8673, 0.7607, 0.4685], ["O", 0.1145, 0.0085, 0.7922], ["Al", 0.3544, 0.3445, 0.6396], ["Al", 0.0253, 0.611, 0.4296], ["O", 0.7249, 0.6327, 0.4377], ["Al", 0.3996, 0.3823, 0.3649], ["Al", 0.3782, 0.7361, 0.6181], ["O", 0.5251, 0.2876, 0.6952], ["O", 0.7495, 0.445, 0.6234], ["O", 0.329, 0.6552, 0.7796], ["Al", 0.7455, 0.0703, 0.3406], ["O", 0.656, 0.733, 0.6319], ["O", 0.2947, 0.4289, 0.392], ["O", 0.7372, 0.0985, 0.7895], ["Ga", 0.2413, 0.5841, 0.4477], ["O", 0.8781, 0.7973, 0.5423], ["O", 0.4203, 0.0297, 0.5608], ["O", 0.6498, 0.9127, 0.3261], ["O", 0.3986, 0.4587, 0.8762], ["O", 0.9277, 0.8655, 0.8754], ["Al", 0.1876, 0.2726, 0.7449], ["Al", 0.5302, 0.8096, 0.4806], ["O", 0.0759, 0.6988, 0.3612], ["Ga", 0.6875, 0.8877, 0.6571], ["Al", 0.0041, 0.3935, 0.5909], ["O", 0.2199, 0.4447, 0.4848], ["O", 0.8604, 0.9417, 0.6934], ["O", 0.412, 0.6984, 0.4387], ["O", 0.5604, 0.4748, 0.3553], ["O", 0.709, 0.3497, 0.2596], ["Ga", 0.7036, 0.7245, 0.5644], ["Ga", 0.5408, 0.6171, 0.6777], ["O", 0.162, 0.4448, 0.6068], ["O", 0.3668, 0.4307, 0.582], ["O", 0.8627, 0.4971, 0.4182], ["O", 0.9044, 0.9161, 0.4409], ["O", 0.799, 0.9983, 0.61], ["O", 0.9641, 0.4779, 0.3006], ["Al", 0.0848, 0.9396, 0.854], ["O", 0.517, 0.6723, 0.3374], ["Al", 0.674, 0.5839, 0.7745], ["O", 0.2295, 0.7242, 0.6309], ["Al", 0.8016, 0.8664, 0.8436], ["Al", 0.9943, 0.2284, 0.3969], ["O", 0.4953, 0.8671, 0.8118], ["O", 0.3538, 0.2594, 0.4099], ["O", 0.6532, 0.7024, 0.2556], ["Al", 0.9899, 0.9746, 0.7437], ["Al", 0.1612, 0.6689, 0.5555], ["Ga", 0.7705, 0.3092, 0.4137], ["Ga", 0.6386, 0.9922, 0.8451], ["O", 0.2733, 0.9154, 0.3084], ["O", 0.9385, 0.6987, 0.6284], ["Ga", 0.3962, 0.3215, 0.5401], ["O", 0.3399, 0.2134, 0.6066], ["O", 0.4124, 0.2252, 0.8594], ["Ga", 0.72, 0.994, 0.551], ["Ga", 0.1524, 0.6834, 0.6964], ["O", 0.1584, 0.5358, 0.7078], ["Ga", 0.3175, 0.7971, 0.814], ["O", 0.6322, 0.8181, 0.532], ["O", 0.1211, 0.0008, 0.4917], ["Ga", 0.9571, 0.3226, 0.2851], ["Ga", 0.0724, 0.647, 0.8591], ["Al", 0.9106, 0.5288, 0.6316], ["Al", 0.7981, 0.9698, 0.4348], ["Al", 0.7086, 0.2271, 0.8002], ["Al", 0.7204, 0.5053, 0.3921], ["Ga", 0.5025, 0.7526, 0.7667], ["O", 0.4781, 0.1169, 0.4399], ["Ga", 0.6415, 0.4403, 0.6676], ["O", 0.3203, 0.3648, 0.3035], ["O", 0.7052, 0.9089, 0.8744], ["O", 0.258, 0.3614, 0.6851], ["O", 0.8591, 0.1432, 0.6963], ["O", 0.3907, 0.001, 0.6535], ["O", 0.0534, 0.3082, 0.3387], ["Ga", 0.3099, 0.047, 0.6049], ["O", 0.7963, 0.1906, 0.2915], ["Al", 0.262, 0.3308, 0.453], ["Ga", 0.1646, 0.8701, 0.3666], ["O", 0.5506, 0.1898, 0.7786], ["O", 0.0989, 0.1922, 0.4289], ["O", 0.0161, 0.8501, 0.7228], ["O", 0.3915, 0.6234, 0.6582], ["Al", 0.5275, 0.7925, 0.3771], ["O", 0.4837, 0.25, 0.5152], ["Al", 0.4533, 0.2659, 0.7564], ["O", 0.1532, 0.3696, 0.7807], ["O", 0.7373, 0.7029, 0.8241], ["O", 0.3408, 0.0972, 0.7366], ["O", 0.4332, 0.433, 0.4796], ["O", 0.3174, 0.6631, 0.5553], ["Ga", 0.4592, 0.1042, 0.8399], ["Ga", 0.4879, 0.1176, 0.7033], ["O", 0.0679, 0.7919, 0.8343], ["O", 0.0704, 0.1308, 0.7154], ["O", 0.2308, 0.8053, 0.7466], ["O", 0.5206, 0.0986, 0.2894], ["O", 0.639, 0.5702, 0.5398], ["O", 0.0504, 0.1459, 0.6046], ["Ga", 0.2726, 0.4876, 0.5509], ["Ga", 0.1512, 0.8671, 0.4839], ["Al", 0.5269, 0.024, 0.6126], ["O", 0.1938, 0.069, 0.8908], ["O", 0.5225, 0.876, 0.623], ["O", 0.5048, 0.4621, 0.6585], ["O", 0.4394, 0.8736, 0.3674], ["Ga", 0.6348, 0.6179, 0.315], ["O", 0.9136, 0.5855, 0.8856], ["O", 0.0485, 0.5413, 0.7982], ["O", 0.8635, 0.0759, 0.3819], ["Al", 0.0131, 0.8169, 0.5825], ["O", 0.0589, 0.3312, 0.234], ["Ga", 0.4267, 0.9546, 0.4247], ["Ga", 0.5495, 0.1218, 0.51], ["O", 0.8681, 0.9653, 0.7886], ["O", 0.5039, 0.9371, 0.4828], ["Ga", 0.2218, 0.4352, 0.3293], ["Ga", 0.884, 0.6928, 0.8456], ["Ga", 0.9007, 0.6957, 0.7016], ["O", 0.6804, 0.1493, 0.3743], ["Al", 0.072, 0.0332, 0.4307], ["Al", 0.1737, 0.5171, 0.7758], ["O", 0.2534, 0.8815, 0.4298], ["O", 0.7857, 0.6018, 0.3304], ["Ga", 0.4409, 0.9319, 0.2985], ["H", 0.3361, 0.3563, 0.2677], ["H", 0.7292, 0.3398, 0.2243], ["H", 0.0352, 0.2468, 0.2229], ["H", 0.2843, 0.9929, 0.2937], ["H", 0.8197, 0.4176, 0.8641], ["H", 0.3227, 0.1675, 0.8739], ["H", 0.1636, 0.0997, 0.9183], ["H", 0.3532, 0.5026, 0.8711]]}, "definitions": "The barrier for holes is the channel's valence edge less the insulator's, and that for electrons is the insulator's conduction edge less the channel's. By our own rule, the glass's valence edge passes over one filled level for every 20 anions, which in oxides usually puts it 0.2 to 0.7 eV under the highest, and with nitrogen can put it further. Its conduction edge passes over up to as many empty levels that are spread over fewer than ten atoms.", "run_times": ["r²SCAN and HSE06 on the channel in our DFT code, 2 runs (3 to 12 atoms): 17 to 235 s each on 16 vCPUs (AMD EPYC, Intel Xeon).", "melt, quench and vibrations of the glass with PET-MAD, 6 runs (125 atoms): 2,563 to 3,198 s each on 4 vCPUs (AMD EPYC).", "r²SCAN relaxation of the glass in our DFT code, 6 runs (125 atoms): 83 to 258 s each on 16 vCPUs (AMD EPYC).", "levels of the glass in our DFT code, once with HSE06 and twice with dielectric-dependent PBE0, 6 runs (125 atoms): 264 to 330 s each on 16 vCPUs (AMD EPYC).", "melt and quench of the film with PET-MAD, 16 runs (182 atoms): 2,465 to 5,825 s each on 4 vCPUs (AMD EPYC).", "relaxation of the sheet on the film with PET-MAD and D3, 16 runs (218 atoms): 410 to 1,453 s each on 4 vCPUs (AMD EPYC).", "r²SCAN+rVV10 relaxation of the stack in our DFT code, 16 runs (218 atoms): 96 to 310 s each on 16 vCPUs (AMD EPYC, Intel Xeon)."]}